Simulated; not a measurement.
{"material": "ZrZn on Ge(110)", "family": "metallic compounds on silicon and germanium", "design": {"semiconductor": "Ge", "face": "(110)", "contact": "ZrZn"}, "name": "ZrZn on Ge(110)", "semiconductor": "Ge", "semiconductor_face": "(110)", "contact": "ZrZn", "contact_structure": "relaxed from COD 1540230", "contact_space_group": "Pm-3m", "spin": "none, so any magnetic order is left out", "terminating_element": null, "segregated_element": null, "method": "Periodic cells of alternating semiconductor and contact, each with two interfaces and its own orientation of the contact, which takes the strain. The learned potential PET-MAD chose each cell's endings and arrangement. Our DFT code then relaxed all but the semiconductor's middle in r²SCAN (PAW, 480 eV). A barrier joins r²SCAN's Fermi level to the bulk's HSE06 band edges through the electrostatic potential in that middle, with spin–orbit coupling in the valence edge. It and the interface energy are means of the cell's two interfaces. The interface energy is against the bulk semiconductor and the strained contact, whose strain energy is the learned potential's, at the chemical potentials given, which are in the middle of any range that is left free, and against the pure element for any added atoms. That with no reservoir has each cell at the potentials that favour it least, of those that the two crystals allow. A relaxation has settled once its forces are under 0.12 eV/Å and the next step promises under 0.03 eV, or once they are under 0.35 eV/Å and two steps have gained under 0.03 eV.", "check_against_measurements": {"summary": "This method failed its comparison with measurements on such contacts. Against published barriers of 12 compound contacts on Si and Ge, half of them sputtered nitrides and most with one reading, it was 0.30 eV off (root mean square). The difference between two contacts was 0.36 eV off, which is worse than the 0.26 eV of predicting none, and had the right sign in only 7 of 18 pairs that differ by 0.2 eV or more. Three of the nitrides, including the worst miss, had an amorphous layer at the interface, which the calculation lacks, but it fails without them too. SiGe and interface energies are unchecked. So these values are this method's, and aren't known to be a real contact's.", "properties": {}}, "known_limit": "In the comparison with measurements, six of the seven contacts on Ge whose electron barriers were calculated under 0.35 eV measure 0.49 to 0.60 eV. So a low calculated electron barrier on Ge, or a high one for holes, is probably not a real contact's.", "notes": ["every interface is clean and at 0 K; the search lets the outer 3 to 4 Å of each crystal mix, which for a reactive metal can take up most or all of the contact, as that may be only 11 Å thick", "the search is short and can miss the lowest arrangement, and the barriers have no image lowering or band bending", "the k-mesh is shifted to leave out the zone's centre, so states at a band's very edge aren't sampled; a negative barrier means that the Fermi level lies in the band, and its size is rough", "VASP supplied the band edges' small steps from the k-mesh to the true extrema, and the spin–orbit shift"], "caution": "Some of these results are doubtful; see the notes after them.", "electron_barrier_eV": 0.5, "hole_barrier_eV": 0.16, "hse06_band_gap_eV": 0.65, "interface_energy_J_per_m2": -0.57, "interface_energy_with_no_reservoir_J_per_m2": -0.16, "values_are": "means over the cells", "cells_without_a_result": 0, "barrier_standard_error_eV": 0.14, "barrier_standard_error_is": "from the 0.14 eV by which such a contact's cells usually scatter", "chemical_potentials_against_the_elements_eV": {"Ge": 0.0, "Zr": -0.33, "Zn": -0.33}, "cells": [{"contact_face": "(110)", "contact_strains_percent": [-1.4, -1.4], "area_angstrom2": 45.6, "formula": "Ge56Zn15Zr22", "electron_barrier_eV": 0.5, "hole_barrier_eV": 0.16, "interface_energy_J_per_m2": -0.57, "rough_electron_barriers_at_the_semiconductors_upper_and_lower_faces_from_the_field_in_its_middle_eV": [0.43, 0.56], "k_mesh": [6, 4, 1], "largest_force_eV_per_angstrom": 0.071, "relaxation_settled": true, "thickest_mixed_layer_angstrom": 3.2, "contact_atoms": 37, "contact_atoms_over_3.6_angstrom_from_the_semiconductors": 13, "structure_from_the_learned_potential": {"lattice_angstrom": [[0.0, 5.676, 0.0], [-8.027, 0.0, 0.0], [-4.05, -0.176, 41.901]], "species": ["Zr", "Zr", "Zn", "Zn", "Zn", "Zr", "Ge", "Ge", "Zn", "Zr", "Zr", "Zr", "Ge", "Ge", "Zr", "Ge", "Zr", "Ge", "Ge", "Ge", "Ge", "Ge", "Ge", "Ge", "Ge", "Ge", "Ge", "Ge", "Ge", "Ge", "Ge", "Ge", "Ge", "Ge", "Ge", "Ge", "Ge", "Ge", "Ge", "Ge", "Ge", "Ge", "Ge", "Ge", "Ge", "Ge", "Ge", "Ge", "Ge", "Ge", "Ge", "Ge", "Ge", "Ge", "Ge", "Ge", "Ge", "Ge", "Ge", "Ge", "Ge", "Ge", "Ge", "Zr", "Zr", "Ge", "Ge", "Ge", "Zr", "Zn", "Ge", "Zr", "Zr", "Ge", "Zn", "Zr", "Zn", "Zr", "Zr", "Zn", "Zn", "Zr", "Zr", "Zr", "Zn", "Zn", "Zn", "Zr", "Zr", "Zr", "Zn", "Zn", "Zn"], "cartesian_positions_angstrom": [[-1.642, 2.566, -18.677], [-6.904, 4.405, -18.591], [-6.981, 1.562, -18.477], [-1.563, 5.448, -18.448], [-4.228, 3.597, -18.435], [-4.253, 0.786, -18.485], [-0.112, 2.968, -16.487], [-5.163, 5.197, -16.206], [-2.538, 1.348, -16.135], [-2.653, 4.17, -16.016], [-7.831, 0.134, -15.998], [-5.499, 2.424, -15.91], [-3.602, 2.57, -13.941], [-1.579, 5.614, -13.91], [-0.547, 2.825, -13.867], [-6.519, 1.062, -13.501], [-4.305, 5.214, -13.213], [-7.578, 4.818, -12.242], [-2.295, 1.582, -12.222], [-5.812, 2.994, -12.092], [-4.089, 5.486, -10.254], [-7.917, 0.109, -9.991], [-5.89, 1.534, -9.984], [-2.094, 1.189, -9.823], [-4.05, 4.293, -8.067], [-7.994, 4.254, -8.049], [-2.03, 2.877, -8.038], [-5.99, 2.857, -7.964], [-6.02, 1.419, -6.02], [-2.007, 1.419, -6.02], [-4.013, 0.0, -6.02], [0.0, 0.0, -6.02], [-4.013, 4.257, -4.013], [0.0, 4.257, -4.013], [-2.007, 2.838, -4.013], [-6.02, 2.838, -4.013], [-2.007, 1.419, -2.007], [-6.02, 1.419, -2.007], [0.0, 0.0, -2.007], [-4.013, 0.0, -2.007], [0.0, 4.257, 0.0], [-4.013, 4.257, 0.0], [-6.02, 2.838, 0.0], [-2.007, 2.838, 0.0], [-6.02, 1.419, 2.007], [-2.007, 1.419, 2.007], [-4.013, 0.0, 2.007], [0.0, 0.0, 2.007], [-4.013, 4.257, 4.013], [0.0, 4.257, 4.013], [-2.007, 2.838, 4.013], [-6.02, 2.838, 4.013], [-2.007, 1.419, 6.02], [-6.02, 1.419, 6.02], [0.0, 0.0, 6.02], [-4.013, 0.0, 6.02], [-4.048, 4.211, 7.972], [-6.016, 2.654, 8.147], [-2.334, 2.488, 8.196], [-0.131, 0.055, 8.837], [-0.143, 3.282, 9.056], [-3.264, 0.292, 9.456], [-5.752, 0.739, 9.716], [-1.509, 1.737, 10.924], [-7.243, 4.638, 11.374], [-4.036, 3.305, 11.525], [-1.85, 4.585, 11.816], [-7.039, 1.798, 12.019], [-4.269, 0.457, 12.126], [-0.524, 3.339, 13.806], [-2.983, 2.11, 13.803], [-5.604, 3.161, 13.897], [-0.895, 0.488, 13.917], [-6.251, 0.218, 13.958], [-3.099, 4.543, 14.266], [-4.414, 0.734, 15.911], [-7.167, 1.775, 16.077], [-1.824, 2.76, 16.246], [-7.202, 4.594, 16.279], [-1.849, -0.124, 16.453], [-4.508, 3.633, 16.451], [-5.794, 2.535, 18.559], [-3.063, 4.446, 18.725], [-0.404, 0.777, 18.586], [-5.687, 5.419, 18.52], [-3.152, 1.585, 18.514], [-0.401, 3.6, 18.688], [-4.356, 0.6, 20.993], [-1.705, 2.493, 21.035], [-7.036, 4.487, 21.01], [-4.422, 3.431, 20.939], [-1.644, 5.367, 21.01], [-7.066, 1.618, 20.927]]}, "structure_relaxed_in_r2scan": {"lattice_angstrom": [[0.0, 5.676, 0.0], [-8.027, 0.0, 0.0], [-4.133, -0.22, 41.923]], "species": ["Zr", "Zr", "Zn", "Zn", "Zn", "Zr", "Ge", "Ge", "Zn", "Zr", "Zr", "Zr", "Ge", "Ge", "Zr", "Ge", "Zr", "Ge", "Ge", "Ge", "Ge", "Ge", "Ge", "Ge", "Ge", "Ge", "Ge", "Ge", "Ge", "Ge", "Ge", "Ge", "Ge", "Ge", "Ge", "Ge", "Ge", "Ge", "Ge", "Ge", "Ge", "Ge", "Ge", "Ge", "Ge", "Ge", "Ge", "Ge", "Ge", "Ge", "Ge", "Ge", "Ge", "Ge", "Ge", "Ge", "Ge", "Ge", "Ge", "Ge", "Ge", "Ge", "Ge", "Zr", "Zr", "Ge", "Ge", "Ge", "Zr", "Zn", "Ge", "Zr", "Zr", "Ge", "Zn", "Zr", "Zn", "Zr", "Zr", "Zn", "Zn", "Zr", "Zr", "Zr", "Zn", "Zn", "Zn", "Zr", "Zr", "Zr", "Zn", "Zn", "Zn"], "cartesian_positions_angstrom": [[-1.57, 2.639, -18.65], [-6.846, 4.37, -18.541], [-6.948, 1.515, -18.454], [-1.454, 5.512, -18.44], [-4.17, 3.641, -18.473], [-4.171, 0.828, -18.45], [-0.068, 2.934, -16.407], [-5.121, 5.119, -16.237], [-2.39, 1.398, -16.155], [-2.583, 4.203, -16.068], [-7.76, 0.082, -15.957], [-5.439, 2.336, -15.925], [-3.524, 2.61, -14.034], [-1.596, 5.521, -13.898], [-0.611, 2.739, -13.791], [-6.564, 1.042, -13.491], [-4.417, 5.138, -13.216], [-7.631, 4.795, -12.204], [-2.545, 1.362, -12.263], [-5.885, 2.952, -12.054], [-4.101, 5.491, -10.263], [-7.929, 0.129, -9.964], [-5.91, 1.532, -9.974], [-2.095, 1.232, -9.841], [-4.058, 4.306, -8.068], [-8.003, 4.257, -8.04], [-2.038, 2.896, -8.032], [-6.0, 2.861, -7.957], [-6.02, 1.419, -6.02], [-2.007, 1.419, -6.02], [-4.013, 0.0, -6.02], [0.0, 0.0, -6.02], [-4.013, 4.257, -4.013], [0.0, 4.257, -4.013], [-2.007, 2.838, -4.013], [-6.02, 2.838, -4.013], [-2.007, 1.419, -2.007], [-6.02, 1.419, -2.007], [0.0, 0.0, -2.007], [-4.013, 0.0, -2.007], [0.0, 4.257, 0.0], [-4.013, 4.257, 0.0], [-6.02, 2.838, 0.0], [-2.007, 2.838, 0.0], [-6.02, 1.419, 2.007], [-2.007, 1.419, 2.007], [-4.013, 0.0, 2.007], [0.0, 0.0, 2.007], [-4.013, 4.257, 4.013], [0.0, 4.257, 4.013], [-2.007, 2.838, 4.013], [-6.02, 2.838, 4.013], [-2.007, 1.419, 6.02], [-6.02, 1.419, 6.02], [0.0, 0.0, 6.02], [-4.013, 0.0, 6.02], [-4.028, 4.234, 7.97], [-6.011, 2.695, 8.126], [-2.348, 2.505, 8.171], [-0.16, 0.104, 8.83], [-0.164, 3.292, 9.044], [-3.336, 0.342, 9.462], [-5.789, 0.842, 9.793], [-1.492, 1.708, 10.91], [-7.26, 4.643, 11.331], [-3.991, 3.216, 11.548], [-1.828, 4.583, 11.855], [-7.085, 1.794, 12.122], [-4.231, 0.382, 12.168], [-0.505, 3.33, 13.819], [-2.968, 2.094, 13.802], [-5.538, 3.146, 13.91], [-0.916, 0.472, 13.953], [-6.245, 0.161, 13.942], [-3.085, 4.518, 14.299], [-4.399, 0.719, 15.852], [-7.137, 1.736, 16.089], [-1.792, 2.732, 16.248], [-7.186, 4.563, 16.264], [-1.874, -0.161, 16.494], [-4.456, 3.637, 16.496], [-5.805, 2.52, 18.606], [-3.052, 4.453, 18.773], [-0.401, 0.736, 18.638], [-5.671, 5.393, 18.518], [-3.158, 1.574, 18.49], [-0.395, 3.572, 18.701], [-4.376, 0.652, 20.998], [-1.728, 2.474, 21.038], [-7.06, 4.523, 21.025], [-4.43, 3.492, 20.993], [-1.692, 5.341, 21.103], [-7.089, 1.66, 20.973]]}}], "notes_on_the_results": {"notes": ["in its cell the two crystals have mixed, so the interface isn't abrupt: the barrier there is that of the mixed layer found, and not of the contact's own crystal and face, and the interface energy includes the heat of that reaction, as far as this thin cell and short search let it go", "the search could add or remove atoms at the chemical potentials given, as if from a reservoir, and the interface energy includes what that gained; had the two crystals been their only source, with pure elements left over, the same cells would give −0.16 J/m², or less if those elements reacted in turn"]}, "run_times": ["structure search with the learned potential PET-MAD, 3 runs (93 to 132 atoms): 353 to 616 s each on 16 vCPUs (AMD EPYC).", "r²SCAN relaxation in our DFT code (93 atoms): 127 s on 16 vCPUs (AMD EPYC).", "r²SCAN single point in our DFT code (93 atoms): 592 s on 16 vCPUs (AMD EPYC)."]}